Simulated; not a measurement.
{"material": "amorphous Be₀.₉Ge₀.₁O₁.₁ on 4H-SiC", "family": "amorphous insulators on GaN and silicon carbide", "design": {"channel": "4H-SiC", "host": "Be", "guest": "Ge", "share": 0.1, "nitrogen": 0}, "what": "one periodic stack of amorphous Be₀.₉Ge₀.₁O₁.₁ and 4H-SiC(0001), with two interfaces", "formula": "Be58C120Ge6H24O82Si120", "method": "Quenched from the melt with the learned potential PET-MAD, and partly relaxed in r²SCAN with the channel's inner planes held. The barriers use this stack's line-up, HSE06 edges for the channel, and dielectric-dependent PBE0 edges for the vibrating glass. The channel is two mirrored halves, whose backs are capped with hydrogen and face each other across a gap.", "check_against_measurements": {"summary": "Barriers for holes were compared with 18 photoemission values from three groups, mostly of simple oxides on GaN. A change of insulator within one group's values was 0.63 eV off, against 1.03 eV for predicting no change, but among the metal oxides alone it was hardly better than predicting no change. Barriers for electrons failed the same check (1.6 eV off, no better than no change), and oxynitrides, the interface's own dipole and the other properties are unchecked.", "properties": {"barrier for holes": {"bar": "missed, with an error in a change of 0.63 eV, where 0.5 was allowed and predicting no change gives 1.03", "least_change_taken_as_resolved": "0.65 eV"}}, "failed": {"barrier for electrons": "an error in a change of 1.63 eV, against a bar of 0.50 and 1.60 for predicting no change"}}, "known_limit": "Against 12 measured cases on GaN and SiC, ten of this method's conduction edges were within about 0.8 eV, as often high as low. MgO's was about 3 eV too low, and that of an oxide of Al and Ti 1.5 eV too high. So a change in the barrier for electrons between insulators was no better than predicting none.", "caveats": ["By our own rule, a cell is partly crystallised if its cations' strongest Bragg peak is over half a perfect crystal's. Glassy ones have 0.15 to 0.4 of it, and some lie between.", "The hybrid's gaps of these glasses can miss those of real films by about 2 eV either way. Silica's is 9.9 eV against a measured 8.9 (Afanas'ev and Stesmans, 2000), and MgO's barriers on GaN are 2.3 eV for holes and 0.1 for electrons, against a measured 1.2 and 2.8 (Supardan and colleagues, 2019)."], "quench_ps": 14.1, "partly_crystallised": false, "strongest_bragg_peak_of_the_cations": 0.237, "barriers_ev": {"electrons": 1.459, "holes": 2.8}, "r2scan_gap_at_one_k_point_ev": 2.233, "largest_force_left_ev_angstrom": 0.044, "structure_from_learned_potential": {"lattice_angstrom": [[9.228, 5.328, 0.0], [-9.228, 5.328, 0.0], [0.0, 0.0, 44.072]], "sites_fractional": [["Si", 0.0002, 0.5058, 0.6231], ["Si", 0.1659, 0.838, 0.6217], ["Si", 0.0015, 0.0042, 0.6202], ["Si", 0.1663, 0.3336, 0.6214], ["Si", 0.3337, 0.6721, 0.6224], ["Si", 0.3303, 0.1677, 0.6211], ["Si", 0.5003, 0.507, 0.6224], ["Si", 0.6641, 0.8361, 0.6211], ["Si", 0.4975, 0.0089, 0.6228], ["Si", 0.671, 0.3484, 0.6227], ["Si", 0.8383, 0.6732, 0.621], ["Si", 0.8298, 0.1671, 0.623], ["C", 0.1678, 0.6708, 0.6084], ["C", 0.3316, 0.0031, 0.607], ["C", 0.1669, 0.1697, 0.6063], ["C", 0.3332, 0.5041, 0.6082], ["C", 0.4991, 0.8397, 0.608], ["C", 0.4987, 0.338, 0.6088], ["C", 0.6676, 0.6705, 0.6079], ["C", 0.8322, 0.0017, 0.6076], ["C", 0.6667, 0.1753, 0.6089], ["C", 0.8367, 0.5065, 0.6068], ["C", 0.0012, 0.8381, 0.6063], ["C", 0.9991, 0.336, 0.6092], ["Si", 0.1669, 0.6673, 0.5651], ["Si", 0.333, 0.0003, 0.5645], ["Si", 0.1667, 0.1669, 0.5641], ["Si", 0.3333, 0.5006, 0.565], ["Si", 0.4995, 0.8347, 0.565], ["Si", 0.4999, 0.3341, 0.5651], ["Si", 0.6668, 0.6672, 0.5648], ["Si", 0.8329, 0.0001, 0.5647], ["Si", 0.6667, 0.1685, 0.5655], ["Si", 0.834, 0.5008, 0.5646], ["Si", 0.0002, 0.8339, 0.5642], ["Si", 0.9994, 0.3337, 0.5655], ["C", 0.1667, 0.5, 0.5505], ["C", 0.3333, 0.8333, 0.5505], ["C", 0.1667, 1.0, 0.5505], ["C", 0.3333, 0.3333, 0.5505], ["C", 0.5, 0.6667, 0.5505], ["C", 0.5, 0.1667, 0.5505], ["C", 0.6667, 0.5, 0.5505], ["C", 0.8333, 0.8333, 0.5505], ["C", 0.6667, 1.0, 0.5505], ["C", 0.8333, 0.3333, 0.5505], ["C", 0.0, 0.6667, 0.5505], ["C", 0.0, 0.1667, 0.5505], ["Si", 0.1667, 0.5, 0.5075], ["Si", 0.3333, 0.8333, 0.5075], ["Si", 0.1667, 1.0, 0.5075], ["Si", 0.3333, 0.3333, 0.5075], ["Si", 0.5, 0.6667, 0.5075], ["Si", 0.5, 0.1667, 0.5075], ["Si", 0.6667, 0.5, 0.5075], ["Si", 0.8333, 0.8333, 0.5075], ["Si", 0.6667, 1.0, 0.5075], ["Si", 0.8333, 0.3333, 0.5075], ["Si", 0.0, 0.6667, 0.5075], ["Si", 0.0, 0.1667, 0.5075], ["C", 0.1667, 0.6667, 0.4932], ["C", 0.3333, 0.0, 0.4932], ["C", 0.1667, 0.1667, 0.4932], ["C", 0.3333, 0.5, 0.4932], ["C", 0.5, 0.8333, 0.4932], ["C", 0.5, 0.3333, 0.4932], ["C", 0.6667, 0.6667, 0.4932], ["C", 0.8333, 0.0, 0.4932], ["C", 0.6667, 0.1667, 0.4932], ["C", 0.8333, 0.5, 0.4932], ["C", 0.0, 0.8333, 0.4932], ["C", 0.0, 0.3333, 0.4932], ["Si", 0.1667, 0.6667, 0.4504], ["Si", 0.3333, 0.0, 0.4504], ["Si", 0.1667, 0.1667, 0.4504], ["Si", 0.3333, 0.5, 0.4504], ["Si", 0.5, 0.8333, 0.4504], ["Si", 0.5, 0.3333, 0.4504], ["Si", 0.6667, 0.6667, 0.4504], ["Si", 0.8333, 0.0, 0.4504], ["Si", 0.6667, 0.1667, 0.4504], ["Si", 0.8333, 0.5, 0.4504], ["Si", 0.0, 0.8333, 0.4504], ["Si", 0.0, 0.3333, 0.4504], ["C", 1.0, 0.5, 0.4363], ["C", 0.1667, 0.8333, 0.4363], ["C", 0.0, 0.0, 0.4363], ["C", 0.1667, 0.3333, 0.4363], ["C", 0.3333, 0.6667, 0.4363], ["C", 0.3333, 0.1667, 0.4363], ["C", 0.5, 0.5, 0.4363], ["C", 0.6667, 0.8333, 0.4363], ["C", 0.5, 1.0, 0.4363], ["C", 0.6667, 0.3333, 0.4363], ["C", 0.8333, 0.6667, 0.4363], ["C", 0.8333, 0.1667, 0.4363], ["Si", 1.0, 0.5, 0.3933], ["Si", 0.1667, 0.8333, 0.3933], ["Si", 0.0, 0.0, 0.3933], ["Si", 0.1667, 0.3333, 0.3933], ["Si", 0.3333, 0.6667, 0.3933], ["Si", 0.3333, 0.1667, 0.3933], ["Si", 0.5, 0.5, 0.3933], ["Si", 0.6667, 0.8333, 0.3933], ["Si", 0.5, 1.0, 0.3933], ["Si", 0.6667, 0.3333, 0.3933], ["Si", 0.8333, 0.6667, 0.3933], ["Si", 0.8333, 0.1667, 0.3933], ["C", 0.1667, 0.6667, 0.379], ["C", 0.3333, 0.0, 0.379], ["C", 0.1667, 0.1667, 0.379], ["C", 0.3333, 0.5, 0.379], ["C", 0.5, 0.8333, 0.379], ["C", 0.5, 0.3333, 0.379], ["C", 0.6667, 0.6667, 0.379], ["C", 0.8333, 0.0, 0.379], ["C", 0.6667, 0.1667, 0.379], ["C", 0.8333, 0.5, 0.379], ["C", 0.0, 0.8333, 0.379], ["C", 0.0, 0.3333, 0.379], ["H", 0.1667, 0.6667, 0.3547], ["H", 0.3333, 0.0, 0.3547], ["H", 0.1667, 0.1667, 0.3547], ["H", 0.3333, 0.5, 0.3547], ["H", 0.5, 0.8333, 0.3547], ["H", 0.5, 0.3333, 0.3547], ["H", 0.6667, 0.6667, 0.3547], ["H", 0.8333, 0.0, 0.3547], ["H", 0.6667, 0.1667, 0.3547], ["H", 0.8333, 0.5, 0.3547], ["H", 0.0, 0.8333, 0.3547], ["H", 0.0, 0.3333, 0.3547], ["Si", 0.9974, 0.5008, 0.0014], ["Si", 0.1659, 0.8358, 0.0083], ["Si", 0.0012, 0.0093, 0.9995], ["Si", 0.1637, 0.333, 0.9988], ["Si", 0.332, 0.6692, 0.9996], ["Si", 0.3322, 0.1663, 0.9979], ["Si", 0.5007, 0.5003, 0.9963], ["Si", 0.6677, 0.8339, 0.9999], ["Si", 0.4994, 0.997, 0.9991], ["Si", 0.6717, 0.3367, 0.9995], ["Si", 0.833, 0.6642, 0.9991], ["Si", 0.8324, 0.1679, 0.9996], ["C", 0.166, 0.6678, 0.0152], ["C", 0.3347, 0.0013, 0.0145], ["C", 0.1687, 0.17, 0.0139], ["C", 0.3323, 0.5015, 0.0122], ["C", 0.4993, 0.8316, 0.014], ["C", 0.5006, 0.3334, 0.0124], ["C", 0.6665, 0.6664, 0.0131], ["C", 0.8325, 0.0013, 0.015], ["C", 0.6643, 0.1657, 0.0134], ["C", 0.8338, 0.501, 0.0158], ["C", 0.999, 0.8377, 0.0133], ["C", 0.9989, 0.3345, 0.0143], ["Si", 0.1668, 0.6662, 0.0583], ["Si", 0.3345, 0.0013, 0.0578], ["Si", 0.1672, 0.168, 0.0567], ["Si", 0.3337, 0.5002, 0.056], ["Si", 0.5004, 0.8328, 0.0569], ["Si", 0.5001, 0.3339, 0.0559], ["Si", 0.666, 0.6658, 0.0563], ["Si", 0.8332, 0.0005, 0.0571], ["Si", 0.6664, 0.1665, 0.0566], ["Si", 0.8325, 0.4995, 0.0576], ["Si", 0.9988, 0.8342, 0.0576], ["Si", 0.9994, 0.3328, 0.057], ["C", 0.1667, 0.5, 0.0713], ["C", 0.3333, 0.8333, 0.0713], ["C", 0.1667, 1.0, 0.0713], ["C", 0.3333, 0.3333, 0.0713], ["C", 0.5, 0.6667, 0.0713], ["C", 0.5, 0.1667, 0.0713], ["C", 0.6667, 0.5, 0.0713], ["C", 0.8333, 0.8333, 0.0713], ["C", 0.6667, 1.0, 0.0713], ["C", 0.8333, 0.3333, 0.0713], ["C", 0.0, 0.6667, 0.0713], ["C", 0.0, 0.1667, 0.0713], ["Si", 0.1667, 0.5, 0.1143], ["Si", 0.3333, 0.8333, 0.1143], ["Si", 0.1667, 1.0, 0.1143], ["Si", 0.3333, 0.3333, 0.1143], ["Si", 0.5, 0.6667, 0.1143], ["Si", 0.5, 0.1667, 0.1143], ["Si", 0.6667, 0.5, 0.1143], ["Si", 0.8333, 0.8333, 0.1143], ["Si", 0.6667, 1.0, 0.1143], ["Si", 0.8333, 0.3333, 0.1143], ["Si", 0.0, 0.6667, 0.1143], ["Si", 0.0, 0.1667, 0.1143], ["C", 0.1667, 0.6667, 0.1286], ["C", 0.3333, 0.0, 0.1286], ["C", 0.1667, 0.1667, 0.1286], ["C", 0.3333, 0.5, 0.1286], ["C", 0.5, 0.8333, 0.1286], ["C", 0.5, 0.3333, 0.1286], ["C", 0.6667, 0.6667, 0.1286], ["C", 0.8333, 0.0, 0.1286], ["C", 0.6667, 0.1667, 0.1286], ["C", 0.8333, 0.5, 0.1286], ["C", 0.0, 0.8333, 0.1286], ["C", 0.0, 0.3333, 0.1286], ["Si", 0.1667, 0.6667, 0.1714], ["Si", 0.3333, 0.0, 0.1714], ["Si", 0.1667, 0.1667, 0.1714], ["Si", 0.3333, 0.5, 0.1714], ["Si", 0.5, 0.8333, 0.1714], ["Si", 0.5, 0.3333, 0.1714], ["Si", 0.6667, 0.6667, 0.1714], ["Si", 0.8333, 0.0, 0.1714], ["Si", 0.6667, 0.1667, 0.1714], ["Si", 0.8333, 0.5, 0.1714], ["Si", 0.0, 0.8333, 0.1714], ["Si", 0.0, 0.3333, 0.1714], ["C", 1.0, 0.5, 0.1856], ["C", 0.1667, 0.8333, 0.1856], ["C", 0.0, 0.0, 0.1856], ["C", 0.1667, 0.3333, 0.1856], ["C", 0.3333, 0.6667, 0.1856], ["C", 0.3333, 0.1667, 0.1856], ["C", 0.5, 0.5, 0.1856], ["C", 0.6667, 0.8333, 0.1856], ["C", 0.5, 1.0, 0.1856], ["C", 0.6667, 0.3333, 0.1856], ["C", 0.8333, 0.6667, 0.1856], ["C", 0.8333, 0.1667, 0.1856], ["Si", 1.0, 0.5, 0.2285], ["Si", 0.1667, 0.8333, 0.2285], ["Si", 0.0, 0.0, 0.2285], ["Si", 0.1667, 0.3333, 0.2285], ["Si", 0.3333, 0.6667, 0.2285], ["Si", 0.3333, 0.1667, 0.2285], ["Si", 0.5, 0.5, 0.2285], ["Si", 0.6667, 0.8333, 0.2285], ["Si", 0.5, 1.0, 0.2285], ["Si", 0.6667, 0.3333, 0.2285], ["Si", 0.8333, 0.6667, 0.2285], ["Si", 0.8333, 0.1667, 0.2285], ["C", 0.1667, 0.6667, 0.2428], ["C", 0.3333, 0.0, 0.2428], ["C", 0.1667, 0.1667, 0.2428], ["C", 0.3333, 0.5, 0.2428], ["C", 0.5, 0.8333, 0.2428], ["C", 0.5, 0.3333, 0.2428], ["C", 0.6667, 0.6667, 0.2428], ["C", 0.8333, 0.0, 0.2428], ["C", 0.6667, 0.1667, 0.2428], ["C", 0.8333, 0.5, 0.2428], ["C", 0.0, 0.8333, 0.2428], ["C", 0.0, 0.3333, 0.2428], ["H", 0.1667, 0.6667, 0.2671], ["H", 0.3333, 0.0, 0.2671], ["H", 0.1667, 0.1667, 0.2671], ["H", 0.3333, 0.5, 0.2671], ["H", 0.5, 0.8333, 0.2671], ["H", 0.5, 0.3333, 0.2671], ["H", 0.6667, 0.6667, 0.2671], ["H", 0.8333, 0.0, 0.2671], ["H", 0.6667, 0.1667, 0.2671], ["H", 0.8333, 0.5, 0.2671], ["H", 0.0, 0.8333, 0.2671], ["H", 0.0, 0.3333, 0.2671], ["O", 0.0583, 0.0579, 0.9049], ["Be", 0.4011, 0.0844, 0.6763], ["Be", 0.3404, 0.6486, 0.7835], ["Be", 0.1848, 0.3505, 0.6917], ["O", 0.0588, 0.7931, 0.9015], ["O", 0.0826, 0.9387, 0.7971], ["Be", 0.9133, 0.3574, 0.8356], ["Be", 0.7764, 0.3721, 0.7869], ["Be", 0.5797, 0.442, 0.6772], ["O", 0.5503, 0.3863, 0.7096], ["Ge", 0.6538, 0.8317, 0.7294], ["O", 0.5129, 0.0557, 0.8685], ["O", 0.6844, 0.4, 0.6589], ["O", 0.7978, 0.242, 0.78], ["Be", 0.3462, 0.3402, 0.8387], ["Be", 0.7005, 0.3866, 0.7201], ["Be", 0.3551, 0.5675, 0.7272], ["O", 0.9892, 0.0257, 0.963], ["O", 0.4817, 0.9762, 0.9629], ["Be", 0.8369, 0.0054, 0.9535], ["Be", 0.6486, 0.2815, 0.932], ["O", 0.3434, 0.6678, 0.66], ["Be", 0.7904, 0.1657, 0.7189], ["O", 0.7553, 0.4702, 0.7626], ["O", 0.2285, 0.4954, 0.705], ["O", 0.5517, 0.7575, 0.9039], ["Be", 0.0399, 0.1502, 0.7282], ["O", 0.413, 0.2589, 0.7586], ["Be", 0.4776, 0.9852, 0.8368], ["Be", 0.5267, 0.3541, 0.8843], ["O", 0.8619, 0.6205, 0.862], ["Be", 0.0146, 0.763, 0.7903], ["Be", 0.2255, 0.7442, 0.8254], ["Be", 0.9221, 0.2262, 0.768], ["O", 0.6482, 0.6969, 0.8426], ["Be", 0.1706, 0.9169, 0.8278], ["Be", 0.1765, 0.7224, 0.7433], ["O", 0.7967, 0.8977, 0.8016], ["O", 0.3174, 0.1412, 0.9623], ["Be", 0.9365, 0.8633, 0.7286], ["O", 0.0031, 0.1864, 0.7913], ["Ge", 0.6414, 0.6922, 0.8829], ["O", 0.1678, 0.3045, 0.6578], ["O", 0.5767, 0.5173, 0.8962], ["Be", 0.9908, 0.8469, 0.6699], ["O", 0.4858, 0.7201, 0.8029], ["O", 0.7921, 0.0034, 0.919], ["Be", 0.6263, 0.8719, 0.7974], ["O", 0.6831, 0.855, 0.9629], ["O", 0.0056, 0.5164, 0.9644], ["O", 0.0309, 0.7012, 0.7578], ["Be", 0.652, 0.8608, 0.9278], ["O", 0.6612, 0.352, 0.8687], ["Be", 0.1643, 0.1522, 0.6721], ["Be", 0.7611, 0.0788, 0.8424], ["O", 0.6436, 0.8311, 0.659], ["Be", 0.4763, 0.4286, 0.9288], ["O", 0.3089, 0.0606, 0.9029], ["Be", 0.8253, 0.1716, 0.9252], ["Be", 0.9107, 0.6152, 0.8294], ["O", 0.3417, 0.507, 0.7601], ["Be", 0.6608, 0.1989, 0.8789], ["Be", 0.8926, 0.5798, 0.7416], ["O", 0.9964, 0.2636, 0.9096], ["O", 0.5016, 0.0632, 0.7642], ["O", 0.1398, 0.5964, 0.9132], ["Be", 0.456, 0.8977, 0.7629], ["O", 0.2072, 0.5909, 0.8065], ["O", 0.303, 0.3045, 0.9193], ["O", 0.5947, 0.2465, 0.8053], ["O", 0.2847, 0.2825, 0.8075], ["Ge", 0.9783, 0.0161, 0.7872], ["O", 0.3191, 0.7531, 0.7598], ["Be", 0.8646, 0.534, 0.6746], ["O", 0.7112, 0.3567, 0.9632], ["Ge", 0.3903, 0.3915, 0.7787], ["O", 0.0188, 0.0041, 0.6577], ["O", 0.4841, 0.0221, 0.6593], ["O", 0.8462, 0.5217, 0.7095], ["O", 0.8325, 0.1538, 0.9629], ["Be", 0.4761, 0.1835, 0.7799], ["O", 0.8284, 0.8184, 0.8876], ["O", 0.0276, 0.8512, 0.704], ["O", 0.8101, 0.1362, 0.6591], ["O", 0.8626, 0.6867, 0.6582], ["Be", 0.2638, 0.713, 0.8946], ["O", 0.6248, 0.0045, 0.8176], ["O", 0.5229, 0.3004, 0.9203], ["O", 0.7109, 0.9937, 0.7081], ["Be", 0.9263, 0.7533, 0.8825], ["O", 0.1474, 0.3335, 0.9619], ["Be", 0.5349, 0.1193, 0.7291], ["O", 0.5579, 0.5181, 0.7957], ["O", 0.8537, 0.4473, 0.8192], ["Be", 0.7103, 0.9899, 0.6733], ["O", 0.1911, 0.7191, 0.708], ["Be", 0.1503, 0.5678, 0.9463], ["Be", 0.7812, 0.4951, 0.8844], ["Be", 0.6926, 0.3202, 0.8355], ["Be", 0.4977, 0.6788, 0.6737], ["Ge", 0.1192, 0.2176, 0.9288], ["Be", 0.4184, 0.2483, 0.7222], ["Be", 0.3871, 0.8392, 0.9451], ["O", 0.9941, 0.0084, 0.7466], ["Be", 0.136, 0.9606, 0.8957], ["Be", 0.4062, 0.9918, 0.8957], ["O", 0.6059, 0.8979, 0.7613], ["O", 0.8582, 0.5186, 0.9146], ["Be", 0.6454, 0.1298, 0.7925], ["O", 0.8378, 0.6783, 0.8029], ["O", 0.3288, 0.9147, 0.8216], ["O", 0.7741, 0.2292, 0.8486], ["O", 0.1623, 0.9895, 0.8572], ["Be", 0.1388, 0.8103, 0.6933], ["O", 0.6888, 0.2296, 0.7203], ["O", 0.8466, 0.6511, 0.9635], ["Be", 0.8468, 0.5162, 0.95], ["O", 0.502, 0.5009, 0.9602], ["Be", 0.2988, 0.1176, 0.8698], ["O", 0.3944, 0.274, 0.8621], ["O", 0.1522, 0.8459, 0.6585], ["O", 0.7702, 0.7657, 0.7331], ["O", 0.0741, 0.7332, 0.8217], ["O", 0.3067, 0.6814, 0.9623], ["Ge", 0.2223, 0.5249, 0.8418], ["Be", 0.0202, 0.6385, 0.91], ["Be", 0.977, 0.2328, 0.8745], ["O", 0.9416, 0.2183, 0.7332], ["O", 0.1715, 0.2105, 0.7064], ["Be", 0.2183, 0.6171, 0.6872], ["O", 0.3173, 0.1568, 0.659], ["O", 0.9954, 0.5188, 0.6598], ["O", 0.0528, 0.3717, 0.8506], ["O", 0.7095, 0.2057, 0.9124], ["Be", 0.8901, 0.9895, 0.8925], ["Be", 0.7109, 0.5584, 0.7839], ["Be", 0.5112, 0.6139, 0.8218], ["O", 0.2576, 0.6864, 0.8596], ["Be", 0.7762, 0.7644, 0.8196], ["O", 0.5108, 0.5282, 0.6604], ["O", 0.3718, 0.4994, 0.8436], ["O", 0.878, 0.0759, 0.8625], ["Be", 0.3583, 0.1857, 0.9284], ["O", 0.366, 0.8508, 0.9116], ["O", 0.4034, 0.1015, 0.7109], ["O", 0.4976, 0.6915, 0.7108]]}, "structure_after_r2scan": {"lattice_angstrom": [[9.228, 5.328, 0.0], [-9.228, 5.328, 0.0], [0.0, 0.0, 44.072]], "sites_fractional": [["Si", 0.9997, 0.5017, 0.6229], ["Si", 0.1669, 0.8346, 0.6214], ["Si", 0.0017, 0.0007, 0.6204], ["Si", 0.1662, 0.3303, 0.6216], ["Si", 0.3346, 0.6686, 0.6225], ["Si", 0.3312, 0.1648, 0.621], ["Si", 0.5007, 0.5033, 0.6221], ["Si", 0.6645, 0.8326, 0.6209], ["Si", 0.4981, 0.0053, 0.6227], ["Si", 0.6712, 0.3442, 0.6223], ["Si", 0.8381, 0.6695, 0.6211], ["Si", 0.8301, 0.1634, 0.6233], ["C", 0.1684, 0.6676, 0.6085], ["C", 0.3321, 0.0004, 0.6069], ["C", 0.1671, 0.1669, 0.6065], ["C", 0.3331, 0.5008, 0.6083], ["C", 0.4996, 0.8366, 0.608], ["C", 0.499, 0.3348, 0.6086], ["C", 0.6679, 0.6674, 0.6078], ["C", 0.8329, 0.9988, 0.6077], ["C", 0.6675, 0.1721, 0.6089], ["C", 0.8363, 0.5034, 0.6066], ["C", 0.0014, 0.8351, 0.6064], ["C", 0.9991, 0.3326, 0.6093], ["Si", 0.1671, 0.6668, 0.5651], ["Si", 0.3329, 0.9998, 0.5645], ["Si", 0.1667, 0.1664, 0.5642], ["Si", 0.3332, 0.5, 0.565], ["Si", 0.4995, 0.8341, 0.565], ["Si", 0.4997, 0.3335, 0.565], ["Si", 0.667, 0.6667, 0.5647], ["Si", 0.8331, 0.9996, 0.5648], ["Si", 0.667, 0.1681, 0.5655], ["Si", 0.834, 0.5004, 0.5645], ["Si", 0.0002, 0.8335, 0.5642], ["Si", 0.9993, 0.333, 0.5655], ["C", 0.1667, 0.5, 0.5505], ["C", 0.3333, 0.8333, 0.5505], ["C", 0.1667, 1.0, 0.5505], ["C", 0.3333, 0.3333, 0.5505], ["C", 0.5, 0.6667, 0.5505], ["C", 0.5, 0.1667, 0.5505], ["C", 0.6667, 0.5, 0.5505], ["C", 0.8333, 0.8333, 0.5505], ["C", 0.6667, 1.0, 0.5505], ["C", 0.8333, 0.3333, 0.5505], ["C", 0.0, 0.6667, 0.5505], ["C", 0.0, 0.1667, 0.5505], ["Si", 0.1667, 0.5, 0.5075], ["Si", 0.3333, 0.8333, 0.5075], ["Si", 0.1667, 1.0, 0.5075], ["Si", 0.3333, 0.3333, 0.5075], ["Si", 0.5, 0.6667, 0.5075], ["Si", 0.5, 0.1667, 0.5075], ["Si", 0.6667, 0.5, 0.5075], ["Si", 0.8333, 0.8333, 0.5075], ["Si", 0.6667, 1.0, 0.5075], ["Si", 0.8333, 0.3333, 0.5075], ["Si", 0.0, 0.6667, 0.5075], ["Si", 0.0, 0.1667, 0.5075], ["C", 0.1667, 0.6667, 0.4932], ["C", 0.3333, 0.0, 0.4932], ["C", 0.1667, 0.1667, 0.4932], ["C", 0.3333, 0.5, 0.4932], ["C", 0.5, 0.8333, 0.4932], ["C", 0.5, 0.3333, 0.4932], ["C", 0.6667, 0.6667, 0.4932], ["C", 0.8333, 0.0, 0.4932], ["C", 0.6667, 0.1667, 0.4932], ["C", 0.8333, 0.5, 0.4932], ["C", 0.0, 0.8333, 0.4932], ["C", 0.0, 0.3333, 0.4932], ["Si", 0.1667, 0.6667, 0.4504], ["Si", 0.3333, 0.0, 0.4504], ["Si", 0.1667, 0.1667, 0.4504], ["Si", 0.3333, 0.5, 0.4504], ["Si", 0.5, 0.8333, 0.4504], ["Si", 0.5, 0.3333, 0.4504], ["Si", 0.6667, 0.6667, 0.4504], ["Si", 0.8333, 0.0, 0.4504], ["Si", 0.6667, 0.1667, 0.4504], ["Si", 0.8333, 0.5, 0.4504], ["Si", 0.0, 0.8333, 0.4504], ["Si", 0.0, 0.3333, 0.4504], ["C", 1.0, 0.5, 0.4363], ["C", 0.1667, 0.8333, 0.4363], ["C", 0.0, 0.0, 0.4363], ["C", 0.1667, 0.3333, 0.4363], ["C", 0.3333, 0.6667, 0.4363], ["C", 0.3333, 0.1667, 0.4363], ["C", 0.5, 0.5, 0.4363], ["C", 0.6667, 0.8333, 0.4363], ["C", 0.5, 1.0, 0.4363], ["C", 0.6667, 0.3333, 0.4363], ["C", 0.8333, 0.6667, 0.4363], ["C", 0.8333, 0.1667, 0.4363], ["Si", 1.0, 0.5, 0.3933], ["Si", 0.1667, 0.8333, 0.3933], ["Si", 0.0, 0.0, 0.3933], ["Si", 0.1667, 0.3333, 0.3933], ["Si", 0.3333, 0.6667, 0.3933], ["Si", 0.3333, 0.1667, 0.3933], ["Si", 0.5, 0.5, 0.3933], ["Si", 0.6667, 0.8333, 0.3933], ["Si", 0.5, 1.0, 0.3933], ["Si", 0.6667, 0.3333, 0.3933], ["Si", 0.8333, 0.6667, 0.3933], ["Si", 0.8333, 0.1667, 0.3933], ["C", 0.1667, 0.6667, 0.379], ["C", 0.3333, 0.0, 0.379], ["C", 0.1667, 0.1667, 0.379], ["C", 0.3333, 0.5, 0.379], ["C", 0.5, 0.8333, 0.379], ["C", 0.5, 0.3333, 0.379], ["C", 0.6667, 0.6667, 0.379], ["C", 0.8333, 0.0, 0.379], ["C", 0.6667, 0.1667, 0.379], ["C", 0.8333, 0.5, 0.379], ["C", 0.0, 0.8333, 0.379], ["C", 0.0, 0.3333, 0.379], ["H", 0.1667, 0.6667, 0.3547], ["H", 0.3333, 0.0, 0.3547], ["H", 0.1667, 0.1667, 0.3547], ["H", 0.3333, 0.5, 0.3547], ["H", 0.5, 0.8333, 0.3547], ["H", 0.5, 0.3333, 0.3547], ["H", 0.6667, 0.6667, 0.3547], ["H", 0.8333, 0.0, 0.3547], ["H", 0.6667, 0.1667, 0.3547], ["H", 0.8333, 0.5, 0.3547], ["H", 0.0, 0.8333, 0.3547], ["H", 0.0, 0.3333, 0.3547], ["Si", 0.9974, 0.4986, 0.0015], ["Si", 0.1658, 0.8337, 0.008], ["Si", 0.0022, 0.0078, 0.9997], ["Si", 0.1638, 0.3316, 0.9988], ["Si", 0.3316, 0.6663, 0.0002], ["Si", 0.3316, 0.1628, 0.9983], ["Si", 0.4994, 0.4965, 0.9964], ["Si", 0.6666, 0.8304, 0.0001], ["Si", 0.4976, 0.9939, 0.9992], ["Si", 0.671, 0.3338, 0.9997], ["Si", 0.832, 0.6612, 0.9988], ["Si", 0.8312, 0.165, 0.9996], ["C", 0.1656, 0.666, 0.0154], ["C", 0.3341, 0.9991, 0.0148], ["C", 0.1688, 0.1685, 0.0139], ["C", 0.3322, 0.4991, 0.0125], ["C", 0.4993, 0.8297, 0.0141], ["C", 0.5002, 0.3309, 0.0124], ["C", 0.6657, 0.6635, 0.0129], ["C", 0.8324, 0.9989, 0.0147], ["C", 0.6637, 0.1632, 0.0134], ["C", 0.8333, 0.4988, 0.0157], ["C", 0.9984, 0.8354, 0.0129], ["C", 0.9983, 0.3319, 0.0142], ["Si", 0.1666, 0.6661, 0.0583], ["Si", 0.3342, 0.0006, 0.0578], ["Si", 0.1672, 0.1678, 0.0567], ["Si", 0.3337, 0.4998, 0.0561], ["Si", 0.5003, 0.8324, 0.0569], ["Si", 0.5, 0.3333, 0.0559], ["Si", 0.6658, 0.6651, 0.0561], ["Si", 0.8332, 0.0001, 0.057], ["Si", 0.6661, 0.1658, 0.0565], ["Si", 0.8325, 0.4991, 0.0574], ["Si", 0.9989, 0.8338, 0.0574], ["Si", 0.9991, 0.3324, 0.0569], ["C", 0.1667, 0.5, 0.0713], ["C", 0.3333, 0.8333, 0.0713], ["C", 0.1667, 1.0, 0.0713], ["C", 0.3333, 0.3333, 0.0713], ["C", 0.5, 0.6667, 0.0713], ["C", 0.5, 0.1667, 0.0713], ["C", 0.6667, 0.5, 0.0713], ["C", 0.8333, 0.8333, 0.0713], ["C", 0.6667, 1.0, 0.0713], ["C", 0.8333, 0.3333, 0.0713], ["C", 0.0, 0.6667, 0.0713], ["C", 0.0, 0.1667, 0.0713], ["Si", 0.1667, 0.5, 0.1143], ["Si", 0.3333, 0.8333, 0.1143], ["Si", 0.1667, 1.0, 0.1143], ["Si", 0.3333, 0.3333, 0.1143], ["Si", 0.5, 0.6667, 0.1143], ["Si", 0.5, 0.1667, 0.1143], ["Si", 0.6667, 0.5, 0.1143], ["Si", 0.8333, 0.8333, 0.1143], ["Si", 0.6667, 1.0, 0.1143], ["Si", 0.8333, 0.3333, 0.1143], ["Si", 0.0, 0.6667, 0.1143], ["Si", 0.0, 0.1667, 0.1143], ["C", 0.1667, 0.6667, 0.1286], ["C", 0.3333, 0.0, 0.1286], ["C", 0.1667, 0.1667, 0.1286], ["C", 0.3333, 0.5, 0.1286], ["C", 0.5, 0.8333, 0.1286], ["C", 0.5, 0.3333, 0.1286], ["C", 0.6667, 0.6667, 0.1286], ["C", 0.8333, 0.0, 0.1286], ["C", 0.6667, 0.1667, 0.1286], ["C", 0.8333, 0.5, 0.1286], ["C", 0.0, 0.8333, 0.1286], ["C", 0.0, 0.3333, 0.1286], ["Si", 0.1667, 0.6667, 0.1714], ["Si", 0.3333, 0.0, 0.1714], ["Si", 0.1667, 0.1667, 0.1714], ["Si", 0.3333, 0.5, 0.1714], ["Si", 0.5, 0.8333, 0.1714], ["Si", 0.5, 0.3333, 0.1714], ["Si", 0.6667, 0.6667, 0.1714], ["Si", 0.8333, 0.0, 0.1714], ["Si", 0.6667, 0.1667, 0.1714], ["Si", 0.8333, 0.5, 0.1714], ["Si", 0.0, 0.8333, 0.1714], ["Si", 0.0, 0.3333, 0.1714], ["C", 1.0, 0.5, 0.1856], ["C", 0.1667, 0.8333, 0.1856], ["C", 0.0, 0.0, 0.1856], ["C", 0.1667, 0.3333, 0.1856], ["C", 0.3333, 0.6667, 0.1856], ["C", 0.3333, 0.1667, 0.1856], ["C", 0.5, 0.5, 0.1856], ["C", 0.6667, 0.8333, 0.1856], ["C", 0.5, 1.0, 0.1856], ["C", 0.6667, 0.3333, 0.1856], ["C", 0.8333, 0.6667, 0.1856], ["C", 0.8333, 0.1667, 0.1856], ["Si", 1.0, 0.5, 0.2285], ["Si", 0.1667, 0.8333, 0.2285], ["Si", 0.0, 0.0, 0.2285], ["Si", 0.1667, 0.3333, 0.2285], ["Si", 0.3333, 0.6667, 0.2285], ["Si", 0.3333, 0.1667, 0.2285], ["Si", 0.5, 0.5, 0.2285], ["Si", 0.6667, 0.8333, 0.2285], ["Si", 0.5, 1.0, 0.2285], ["Si", 0.6667, 0.3333, 0.2285], ["Si", 0.8333, 0.6667, 0.2285], ["Si", 0.8333, 0.1667, 0.2285], ["C", 0.1667, 0.6667, 0.2428], ["C", 0.3333, 0.0, 0.2428], ["C", 0.1667, 0.1667, 0.2428], ["C", 0.3333, 0.5, 0.2428], ["C", 0.5, 0.8333, 0.2428], ["C", 0.5, 0.3333, 0.2428], ["C", 0.6667, 0.6667, 0.2428], ["C", 0.8333, 0.0, 0.2428], ["C", 0.6667, 0.1667, 0.2428], ["C", 0.8333, 0.5, 0.2428], ["C", 0.0, 0.8333, 0.2428], ["C", 0.0, 0.3333, 0.2428], ["H", 0.1667, 0.6667, 0.2671], ["H", 0.3333, 0.0, 0.2671], ["H", 0.1667, 0.1667, 0.2671], ["H", 0.3333, 0.5, 0.2671], ["H", 0.5, 0.8333, 0.2671], ["H", 0.5, 0.3333, 0.2671], ["H", 0.6667, 0.6667, 0.2671], ["H", 0.8333, 0.0, 0.2671], ["H", 0.6667, 0.1667, 0.2671], ["H", 0.8333, 0.5, 0.2671], ["H", 0.0, 0.8333, 0.2671], ["H", 0.0, 0.3333, 0.2671], ["O", 0.0599, 0.0416, 0.9056], ["Be", 0.4007, 0.0768, 0.676], ["Be", 0.3456, 0.6332, 0.7838], ["Be", 0.1859, 0.3433, 0.6919], ["O", 0.063, 0.7786, 0.9025], ["O", 0.0873, 0.923, 0.7974], ["Be", 0.9159, 0.3418, 0.8366], ["Be", 0.7875, 0.3619, 0.787], ["Be", 0.5772, 0.4325, 0.6765], ["O", 0.5514, 0.3731, 0.7087], ["Ge", 0.661, 0.8199, 0.7297], ["O", 0.5147, 0.0403, 0.8688], ["O", 0.6834, 0.3932, 0.6587], ["O", 0.8012, 0.2277, 0.7804], ["Be", 0.3483, 0.3225, 0.8385], ["Be", 0.7001, 0.3674, 0.7159], ["Be", 0.3629, 0.5578, 0.7277], ["O", 0.9927, 0.0293, 0.9627], ["O", 0.4778, 0.9703, 0.9631], ["Be", 0.8338, 0.9989, 0.954], ["Be", 0.6484, 0.2697, 0.9327], ["O", 0.3487, 0.664, 0.6602], ["Be", 0.7956, 0.1538, 0.7187], ["O", 0.763, 0.4592, 0.7641], ["O", 0.2351, 0.4894, 0.7057], ["O", 0.5541, 0.7456, 0.9038], ["Be", 0.0447, 0.1396, 0.7288], ["O", 0.4211, 0.2457, 0.7585], ["Be", 0.4817, 0.9701, 0.837], ["Be", 0.5283, 0.3408, 0.8846], ["O", 0.8677, 0.6067, 0.8625], ["Be", 0.0192, 0.7472, 0.7904], ["Be", 0.2308, 0.7281, 0.8256], ["Be", 0.926, 0.2119, 0.7687], ["O", 0.6522, 0.6826, 0.8431], ["Be", 0.1756, 0.9008, 0.828], ["Be", 0.1817, 0.7103, 0.7433], ["O", 0.8018, 0.8825, 0.8022], ["O", 0.3151, 0.1333, 0.9628], ["Be", 0.9427, 0.8525, 0.7291], ["O", 0.0048, 0.1707, 0.7922], ["Ge", 0.6428, 0.6774, 0.8833], ["O", 0.1676, 0.2998, 0.6581], ["O", 0.5703, 0.5016, 0.8964], ["Be", 0.9955, 0.8411, 0.6697], ["O", 0.4911, 0.7052, 0.8031], ["O", 0.7931, 0.9919, 0.9191], ["Be", 0.6323, 0.857, 0.7977], ["O", 0.6827, 0.8486, 0.963], ["O", 0.0071, 0.5131, 0.9645], ["O", 0.0347, 0.6852, 0.7577], ["Be", 0.6528, 0.8498, 0.9276], ["O", 0.664, 0.3389, 0.8689], ["Be", 0.1658, 0.1467, 0.6718], ["Be", 0.7661, 0.0638, 0.8427], ["O", 0.647, 0.8248, 0.6589], ["Be", 0.4727, 0.4166, 0.9292], ["O", 0.3115, 0.0467, 0.9035], ["Be", 0.8272, 0.1622, 0.9252], ["Be", 0.9159, 0.6007, 0.8299], ["O", 0.3501, 0.4935, 0.7602], ["Be", 0.6617, 0.1843, 0.8791], ["Be", 0.8927, 0.5638, 0.7418], ["O", 0.9975, 0.2478, 0.9103], ["O", 0.5042, 0.047, 0.7639], ["O", 0.1445, 0.58, 0.9135], ["Be", 0.4611, 0.8823, 0.7632], ["O", 0.2119, 0.5741, 0.8068], ["O", 0.2998, 0.2893, 0.9198], ["O", 0.5931, 0.2252, 0.8063], ["O", 0.2895, 0.264, 0.8071], ["Ge", 0.9836, 0.0017, 0.7876], ["O", 0.3241, 0.7367, 0.7596], ["Be", 0.8666, 0.5301, 0.6743], ["O", 0.7117, 0.3509, 0.9633], ["Ge", 0.3969, 0.3767, 0.7789], ["O", 0.0201, 0.9985, 0.6581], ["O", 0.4839, 0.0161, 0.6591], ["O", 0.846, 0.5085, 0.7093], ["O", 0.8298, 0.1464, 0.9628], ["Be", 0.4778, 0.1655, 0.7803], ["O", 0.83, 0.801, 0.889], ["O", 0.0318, 0.8419, 0.704], ["O", 0.8112, 0.1302, 0.6595], ["O", 0.864, 0.6816, 0.6583], ["Be", 0.2709, 0.6964, 0.8952], ["O", 0.6298, 0.9894, 0.8179], ["O", 0.5227, 0.2877, 0.9207], ["O", 0.721, 0.9821, 0.7082], ["Be", 0.9276, 0.7354, 0.8842], ["O", 0.1497, 0.3317, 0.9618], ["Be", 0.5354, 0.1023, 0.7288], ["O", 0.563, 0.502, 0.7968], ["O", 0.8569, 0.4315, 0.8199], ["Be", 0.7196, 0.9818, 0.6734], ["O", 0.1995, 0.7146, 0.7079], ["Be", 0.152, 0.5523, 0.9469], ["Be", 0.7888, 0.4791, 0.8842], ["Be", 0.6926, 0.303, 0.8356], ["Be", 0.5032, 0.6723, 0.6735], ["Ge", 0.1168, 0.1997, 0.9307], ["Be", 0.4228, 0.2359, 0.7223], ["Be", 0.3852, 0.8301, 0.9458], ["O", 0.0013, 0.9979, 0.747], ["Be", 0.1383, 0.9459, 0.8961], ["Be", 0.4088, 0.9779, 0.8963], ["O", 0.612, 0.8845, 0.7617], ["O", 0.8623, 0.5078, 0.9148], ["Be", 0.6497, 0.1156, 0.7931], ["O", 0.8432, 0.6647, 0.8039], ["O", 0.3335, 0.8978, 0.8216], ["O", 0.7765, 0.2131, 0.8493], ["O", 0.1669, 0.9728, 0.8574], ["Be", 0.1432, 0.8023, 0.6929], ["O", 0.6899, 0.2141, 0.7197], ["O", 0.8444, 0.6454, 0.9632], ["Be", 0.8473, 0.5103, 0.9502], ["O", 0.4986, 0.4922, 0.9602], ["Be", 0.3026, 0.1013, 0.8699], ["O", 0.3973, 0.2575, 0.862], ["O", 0.1544, 0.8411, 0.6584], ["O", 0.7771, 0.7537, 0.7342], ["O", 0.0792, 0.7163, 0.8218], ["O", 0.3063, 0.6741, 0.9628], ["Ge", 0.2262, 0.508, 0.8421], ["Be", 0.0268, 0.6242, 0.9107], ["Be", 0.9829, 0.2169, 0.8753], ["O", 0.9453, 0.2061, 0.7338], ["O", 0.1733, 0.2026, 0.7064], ["Be", 0.2332, 0.6156, 0.688], ["O", 0.319, 0.1527, 0.6591], ["O", 0.992, 0.5109, 0.6595], ["O", 0.0556, 0.3562, 0.8515], ["O", 0.7097, 0.1942, 0.9128], ["Be", 0.8935, 0.9741, 0.8932], ["Be", 0.7166, 0.5442, 0.7852], ["Be", 0.5159, 0.5983, 0.8221], ["O", 0.2642, 0.6701, 0.86], ["Be", 0.7818, 0.7508, 0.8205], ["O", 0.5116, 0.5218, 0.6603], ["O", 0.375, 0.4817, 0.8432], ["O", 0.8825, 0.0603, 0.8629], ["Be", 0.3576, 0.1735, 0.9286], ["O", 0.3684, 0.837, 0.912], ["O", 0.4045, 0.0887, 0.7109], ["O", 0.5042, 0.682, 0.7108]]}, "definitions": "The barrier for holes is the channel's valence edge less the insulator's, and that for electrons is the insulator's conduction edge less the channel's. By our own rule, the glass's valence edge passes over one filled level for every 20 anions, which in oxides usually puts it 0.2 to 0.7 eV under the highest, and with nitrogen can put it further. Its conduction edge passes over up to as many empty levels that are spread over fewer than ten atoms.", "run_times": ["r²SCAN and HSE06 on the channel's crystal (8 atoms): 8 s on 16 vCPUs (Intel Xeon).", "melt, quench and vibrations of the glass with PET-MAD, 6 runs (145 atoms): 3,187 to 4,800 s each on 4 vCPUs (AMD EPYC).", "r²SCAN relaxation of the glass in the DFT code, 6 runs (145 atoms): 124 to 585 s each on 16 vCPUs (AMD EPYC, Intel Xeon).", "levels of the glass in the DFT code, once with HSE06 and twice with dielectric-dependent PBE0, 6 runs (145 atoms): 192 to 377 s each on 16 vCPUs (AMD EPYC, Intel Xeon).", "melt and quench of the insulator on the channel with PET-MAD, 10 runs (314 atoms): 1,521 to 2,587 s each on 16 vCPUs (AMD EPYC).", "r²SCAN relaxation of the stack in the DFT code, 10 runs (410 atoms): 165 to 643 s each on 16 vCPUs (AMD EPYC, Intel Xeon)."]}